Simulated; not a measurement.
{"formula": "Ag3Ga3SiSe8", "space_group": "P-4", "property": "Seebeck coefficient against doping and temperature", "of": {"carriers": "holes"}, "method": {"name": "Boltzmann equation at a constant relaxation time, on r²SCAN's bands with spin–orbit coupling and without rVV10", "program": "The DFT code and BoltzTraP2 26.3.1", "known_error": "In our only tests with gaps over 1 eV in r²SCAN, on three oxides and TiCoSb, whose gaps reach 2.2 eV, it fell short of all 14 measured coefficients, typically by a third. Our checks add no k-points between the lines that a note describes, so a value can occasionally be off by several times what they show, above all where many bands cross near an edge, as in a supercell."}, "notes": ["Each mass is that of one parabolic band with as many holes and the same conductivity or Seebeck coefficient.", "The values without an axis are for grains of all orientations side by side.", "While one sign of carrier conducts, the coefficient depends on how the relaxation time changes with energy, and not on its length. The second set of values has scattering in proportion to the density of states, which in doped crystals missed measurements by more, nearly always falling short, and sometimes had the wrong sign.", "The highest power factor is sought among the dopings of 10¹⁷ to 10²¹ per cm³ that give the coefficient the carriers' own sign, and leave the Fermi level within 0.5 eV of the gap.", "Doping only moves the Fermi level in the static crystal's bands, which is crude at 10²¹ per cm³. Phonon drag and polarons are left out, and whether the crystal can be so doped or so heated isn't calculated.", "The remaining notes are on the crystal's structure and ground state.", "r²SCAN+rVV10 puts Cu's and Ag's filled d levels too high, so such a compound's gap is typically 0.6 to 1.1 eV too narrow, and can close."], "structure": {"cell": {"a": 5.967, "c": 10.415}, "sites": [["Ag", "1a", 0, 0, 0], ["Ag", "2g", 0, 0.5, 0.2648], ["Ga", "1c", 0.5, 0.5, 0], ["Ga", "2g", 0, 0.5, 0.7375], ["Si", "1b", 0, 0, 0.5], ["Se", "4h", 0.2226, 0.2548, 0.6032], ["Se", "4h", 0.2504, 0.7192, 0.8683]], "relaxed_in": "r²SCAN+rVV10", "starting_structure": "a guess, made by putting other elements into another crystal's structure, and relaxing or resizing it with learned potentials"}, "values": {"net_doping_per_cm3": [1e+18, 1e+19, 1e+20, 1e+21], "seebeck_coefficient_microvolt_per_K": {"300 K": [634, 436, 242, 76], "600 K": [706, 508, 310, 118], "900 K": [740, 542, 344, 147]}, "seebeck_coefficient_with_scattering_by_density_of_states_microvolt_per_K": {"300 K": [560, 364, 183, 48], "600 K": [664, 466, 271, 96], "900 K": [655, 511, 315, 124]}, "seebeck_coefficient_by_axis_microvolt_per_K": {"a": {"300 K": [637, 439, 245, 79], "600 K": [709, 511, 313, 121], "900 K": [743, 545, 347, 150]}, "c": {"300 K": [626, 429, 237, 69], "600 K": [699, 501, 303, 111], "900 K": [733, 535, 337, 140]}}, "conductivity_over_relaxation_time_1e18_per_ohm_m_s": {"300 K": [0.022, 0.22, 2.2, 16], "600 K": [0.017, 0.17, 1.6, 13], "900 K": [0.013, 0.13, 1.3, 11]}, "conductivity_over_relaxation_time_by_axis_1e18_per_ohm_m_s": {"a": {"300 K": [0.024, 0.24, 2.3, 18], "600 K": [0.018, 0.18, 1.8, 15], "900 K": [0.014, 0.14, 1.4, 12]}, "c": {"300 K": [0.02, 0.2, 1.9, 14], "600 K": [0.014, 0.14, 1.4, 11], "900 K": [0.01, 0.1, 1.0, 8.5]}}, "undoped_seebeck_coefficient_microvolt_per_K": {"900 K": -667}, "undoped_seebeck_coefficient_with_scattering_by_density_of_states_microvolt_per_K": {"900 K": -780}, "undoped_seebeck_coefficient_by_axis_microvolt_per_K": {"a": {"900 K": -666}, "c": {"900 K": -670}}, "undoped_conductivity_over_relaxation_time_1e18_per_ohm_m_s": {"900 K": 0.00094}, "undoped_conductivity_over_relaxation_time_by_axis_1e18_per_ohm_m_s": {"a": {"900 K": 0.001}, "c": {"900 K": 0.00079}}, "undoped_carriers_of_each_sign_per_cm3": {"900 K": 6500000000000000.0}, "fermi_level_below_the_valence_band_top_eV": {"300 K": [-0.12, -0.06, 0.0, 0.1], "600 K": [-0.31, -0.19, -0.07, 0.08], "900 K": [-0.52, -0.34, -0.16, 0.05]}, "conductivity_mass_in_electron_masses": {"300 K": [1.3, 1.3, 1.3, 1.7], "600 K": [1.7, 1.7, 1.7, 2.1], "900 K": [2.2, 2.2, 2.2, 2.6]}, "seebeck_mass_in_electron_masses": {"300 K": [3.0, 3.0, 3.0, 2.6], "600 K": [2.6, 2.6, 2.6, 2.2], "900 K": [2.3, 2.3, 2.2, 2.0]}, "highest_power_factor_over_relaxation_time_1e10_W_per_m_K2_s": {"300 K": 15, "600 K": 23, "900 K": 25}, "doping_at_that_power_factor_per_cm3": {"300 K": 3e+20, "600 K": 4e+20, "900 K": 6e+20}, "seebeck_coefficient_at_that_power_factor_microvolt_per_K": {"300 K": 164, "600 K": 184, "900 K": 190}, "gap_of_these_bands_eV": 1.48}, "ground_state": {"method": "r²SCAN+rVV10", "program": "dft", "energy_above_hull_meV_per_atom": 3, "magnetic_order": "none"}, "notes_on_the_results": {"notes": ["The bands have a gap of 1.48 eV, against a gap of 1.53 eV without spin–orbit coupling.", "Within 0.3 eV of their top, the valence bands have maxima at Γ (one valley), at a point near k = (0.07, 0.25, 0.5) (one valley, in one spin–orbit branch, 0.01 eV lower), at a point near k = (0.18, 0.18, 0.5) (4 valleys, in one spin–orbit branch, 0.05 eV lower), at Γ (one valley, 0.14 eV lower) and further off at other points. Here k is in the reciprocal axes of the conventional cell. Valleys with a barrier of under 15 meV between them count as one. Where the coupling parts the spins, a valley that is named for a point may lie beside it. Where two bands cross, the interpolation can make the crossing look like a valley.", "The sums count the calculated bands' states within 1.2 eV of the band edges, with BoltzTraP2's limit on the Fermi function's argument (fd._FD_XMAX) set to 60. For the second set, our script finds the mean squared velocity at each energy in bins of 0.005 meV, on up to eight randomly shifted k-meshes.", "BoltzTraP2 interpolated the bands from 966 k-points that symmetry leaves distinct, and misses further points near the edges by about 1 meV. The crystal's lattice planes lie up to 10.4 Å apart, so each k-point near a band edge was put on a line of 16 across the zone, at right angles to those planes. As a check, the sums were repeated with lines of half as many, and with a Fourier series that is smoother from one line to the next, each time with other random shifts. That changes the given tables of Seebeck coefficients and conductivities by 1% or less, with a coefficient's size taken as at least 86 μV/K and at most 500.", "At 900 K and light doping, the undoped crystal's own electrons and holes shrink the second set's values. Those values then hang on the gap.", "The undoped values hang on the gap, and the coefficient above all on the assumption that electrons and holes have the same relaxation time. At 900 K they hold only for a perfect crystal, since a real one's defects can outnumber so few carriers. At 300 and 600 K so few carriers cross the gap that they aren't given."]}, "run_times": {"this_property": ["r²SCAN single point, 2 runs (15 atoms): 15 s (36 k-points) and 30 s (100 k-points) on 4 vCPUs (AMD EPYC).", "r²SCAN single point with band energies (15 atoms, 36 k-points, bands at 49 k-points): 17 s on 16 vCPUs (AMD EPYC).", "r²SCAN single point with band energies, 2 runs (15 atoms, 36 k-points): 24 s (bands at 10 k-points) and 25 s (bands at 13 k-points) on 4 vCPUs (AMD EPYC).", "r²SCAN+SOC single point with band energies, 5 runs (15 atoms, 36 k-points): from 18 s (bands at 23 k-points) to 2.8 min (bands at 89 k-points) on 16 vCPUs, summing to 8.8 min.", "r²SCAN+SOC single point with band energies, 4 runs (15 atoms, 36 k-points): from 2.8 min to 4.6 min (both of those: bands at 166 k-points) on 16 vCPUs (Intel Xeon), summing to 15 min.", "BoltzTraP2, band interpolation and Boltzmann transport, 3 runs (15 atoms, 22 bands): from 21 s (563 irreducible k-points) to 33 s (966 irreducible k-points) on 4 vCPUs (AMD EPYC), summing to 83 s.", "BoltzTraP2, band interpolation and search for valleys (15 atoms, 22 bands, 307 irreducible k-points): 5 s on 4 vCPUs (Intel Xeon).", "Together these used 6.5 vCPU-hours."]}}